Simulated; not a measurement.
{"formula": "C2H8Cl3CuN", "space_group": "C2/c", "property": "altermagnetism and spin splitting", "method": {"name": "r²SCAN+rVV10", "program": "dft", "known_error": "Its classing of a given order agreed with a second analysis for all 137 antiferromagnets in our tests, so it is as sure as the calculated order and structure."}, "notes": ["In the calculated order, spins are parallel out to 6.20 Å, and opposed in all of the Cu–Cu pairs at 6.81 Å and in half at 7.02 Å. The real crystal's pattern can be another.", "The remaining notes are on the crystal's structure and ground state.", "r²SCAN binds monovalent Cu in halides too weakly against divalent Cu and the metal, by 0.3 to 0.5 eV for each Cu atom in our tests against measurement. So it makes the real CuCl, CuBr and CuI unstable, and halides with less Cu too stable.", "Without a U, the gap in r²SCAN+rVV10 of a compound with moments on an open d shell can be several times too narrow.", "r²SCAN+rVV10 can choose the wrong magnetic order, or give one to a crystal that really has none."], "structure": {"cell": {"a": 17.649, "b": 8.186, "c": 11.769, "beta": 125.47}, "sites": [["N", "8f", 0.1406, 0.0265, 0.2639], ["H", "8f", 0.0829, 0.0232, 0.1619], ["H", "8f", 0.0981, 0.1733, 0.8271], ["H", "8f", 0.1239, 0.1043, 0.3154], ["H", "8f", 0.1634, 0.2244, 0.7608], ["H", "8f", 0.1999, 0.2088, 0.2148], ["H", "8f", 0.2221, 0.3887, 0.6206], ["H", "8f", 0.2204, 0.1346, 0.9309], ["H", "8f", 0.2404, 0.007, 0.2208], ["Cu", "8f", 0.0347, 0.3803, 0.4208], ["C", "8f", 0.1569, 0.1389, 0.8253], ["C", "8f", 0.221, 0.0931, 0.2703], ["Cl", "8f", 0.0477, 0.3495, 0.9835], ["Cl", "8f", 0.075, 0.113, 0.4604], ["Cl", "8f", 0.1195, 0.4196, 0.3328]], "relaxed_in": "r²SCAN+rVV10", "starting_structure": "a calculated one from the Materials Project"}, "values": {"is_altermagnet": false, "largest_spin_moment_within_a_sphere_μB": 0.58, "best_other_order_less_best_altermagnet_meV_per_magnetic_atom": -1.8}, "ground_state": {"method": "r²SCAN+rVV10", "program": "dft", "energy_above_hull_meV_per_atom": 62, "magnetic_order": "antiferromagnetic"}, "notes_on_the_results": {"notes": ["It isn't an altermagnet, since a translation takes one spin's atoms to the other's, which makes the two spins' bands the same at every k-point. Of the orders that were searched, the best altermagnet lies 1.8 meV per Cu higher. That compares the best order of each sort on the structure and k-points of the search's rougher runs, and so leaves out what each gains by relaxing."]}}